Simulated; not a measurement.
{"formula": "Sc2Al", "space_group": "P6_3/mmc", "property": "formation and cohesive energy", "units": {"formation energy": "eV per atom", "cohesive energy": "eV per atom"}, "notes": ["These energies are for 0 K, without zero-point motion, and without spin–orbit coupling unless their method names it.", "The starting structure is a calculated one from the Materials Project, with 6 atoms in the primitive cell.", "Each ground state has the lowest of a few collinear magnetic orders, which needn't be the real crystal's.", "A method without structure_from relaxed the crystal itself. Its time sums all of its runs on this crystal, with any search of magnetic orders. A method with structure_from starts from that ground state, whose runs its time leaves out, and so does one with relaxed_again_from, which then relaxes the crystal by its own method. Runs on elements and free atoms, which many crystals share, are mostly left out too. Machines differ, so like runs' times can differ severalfold. K-points are counted before symmetry."], "calculated": {"learned potentials": [{"method": "MACE-MPA-0 (a learned potential that was trained on PBE), at its own relaxed structure and not DFT's", "program": "UPET 0.3.1; MACE 0.3.16; ASE 3.30", "values": {"formation energy": -0.35}, "vCPU_hours": 0.58, "longest_run": "The learned potentials MACE-MPA-0, PET-MAD, PET-OMat and PET-OMATPES, relaxation in each (16 atoms): 39 s on 4 vCPUs (AMD EPYC)", "time_is_shared_with": ["PET-OMATPES", "PET-OMat"]}, {"method": "PET-OMat (a learned potential that was trained on PBE), at its own relaxed structure and not DFT's", "program": "UPET 0.3.1; MACE 0.3.16; ASE 3.30", "values": {"formation energy": -0.353}, "vCPU_hours": 0.58, "longest_run": "The learned potentials MACE-MPA-0, PET-MAD, PET-OMat and PET-OMATPES, relaxation in each (16 atoms): 39 s on 4 vCPUs (AMD EPYC)", "time_is_shared_with": ["PET-OMATPES", "MACE-MPA-0"]}, {"method": "PET-OMATPES (a learned potential that was trained on r²SCAN), at its own relaxed structure and not DFT's", "program": "UPET 0.3.1; MACE 0.3.16; ASE 3.30", "values": {"formation energy": -0.376}, "vCPU_hours": 0.58, "longest_run": "The learned potentials MACE-MPA-0, PET-MAD, PET-OMat and PET-OMATPES, relaxation in each (16 atoms): 39 s on 4 vCPUs (AMD EPYC)", "time_is_shared_with": ["PET-OMat", "MACE-MPA-0"]}], "the local density approximation": [{"method": "LDA", "program": "our DFT code", "notes": ["Its PAW files were made for PBE, and in tests two programs' LDA formation energies typically differed by 0.01 eV per atom, and by 0.02 in oxides."], "values": {"formation energy": -0.363}, "magnetic_order": "none", "vCPU_hours": 0.27, "longest_run": "Our DFT code, LDA single point (12 atoms, 192 k-points, spin-polarised, light settings): 43 s on 4 vCPUs (AMD EPYC)"}], "GGAs": [{"method": "AM05", "program": "VASP 6.6.1", "values": {"formation energy": -0.344}, "magnetic_order": "none"}, {"method": "BLYP", "program": "our DFT code", "values": {"formation energy": -0.375}, "magnetic_order": "none", "vCPU_hours": 0.18, "longest_run": "Our DFT code, BLYP single point (12 atoms, 144 k-points, spin-polarised, light settings): 18 s on 4 vCPUs (AMD EPYC)"}, {"method": "PBE", "program": "VASP 6.6.1", "values": {"formation energy": -0.352}, "magnetic_order": "none"}, {"method": "PBE", "program": "our DFT code", "values": {"formation energy": -0.351}, "magnetic_order": "none", "vCPU_hours": 0.23, "longest_run": "Our DFT code, PBE single point (12 atoms, 192 k-points, spin-polarised, light settings): 37 s on 4 vCPUs (AMD EPYC)"}, {"method": "PBEsol", "program": "our DFT code", "values": {"formation energy": -0.354}, "magnetic_order": "none", "vCPU_hours": 0.18, "longest_run": "Our DFT code, PBEsol single point (12 atoms, 192 k-points, spin-polarised, light settings): 17 s on 4 vCPUs (AMD EPYC)"}, {"method": "PBEsol", "program": "VASP 6.6.1", "values": {"formation energy": -0.354}, "magnetic_order": "none"}, {"method": "revPBE", "program": "our DFT code", "notes": ["Its formation energy is from hcp Sc (space group P6_3/mmc, ferromagnetic in revPBE, unlike the real metal) and fcc Al (space group Fm-3m)."], "values": {"formation energy": -0.345}, "magnetic_order": "none", "vCPU_hours": 0.21, "longest_run": "Our DFT code, revPBE single point (12 atoms, 147 k-points, spin-polarised, light settings): 17 s on 4 vCPUs (AMD EPYC)"}, {"method": "RPBE", "program": "our DFT code", "notes": ["Its formation energy is from hcp Sc (space group P6_3/mmc, ferromagnetic in RPBE, unlike the real metal) and fcc Al (space group Fm-3m)."], "values": {"formation energy": -0.342}, "magnetic_order": "none", "vCPU_hours": 0.27, "longest_run": "Our DFT code, RPBE single point (12 atoms, 144 k-points, spin-polarised, light settings): 39 s on 4 vCPUs (AMD EPYC)"}], "GGAs with dispersion forces": [{"method": "BEEF-vdW", "program": "VASP 6.6.1", "notes": ["Its formation energy is from hcp Sc (space group P6_3/mmc, ferromagnetic in BEEF-vdW, unlike the real metal) and fcc Al (space group Fm-3m)."], "values": {"formation energy": -0.351}, "magnetic_order": "ferromagnetic, undecided"}, {"method": "optB86b-vdW", "program": "VASP 6.6.1", "values": {"formation energy": -0.368}, "magnetic_order": "none"}, {"method": "optB88-vdW", "program": "VASP 6.6.1", "values": {"formation energy": -0.38}, "magnetic_order": "none"}, {"method": "PBE+D3", "program": "our DFT code", "values": {"formation energy": -0.359}, "magnetic_order": "none", "vCPU_hours": 0.23, "longest_run": "Our DFT code, PBE+D3 single point (12 atoms, 192 k-points, spin-polarised, light settings): 38 s on 4 vCPUs (AMD EPYC)"}, {"method": "rev-vdW-DF2", "program": "VASP 6.6.1", "values": {"formation energy": -0.365}, "magnetic_order": "none"}, {"method": "revPBE+D3", "program": "our DFT code", "values": {"formation energy": -0.361}, "magnetic_order": "none", "vCPU_hours": 0.21, "longest_run": "Our DFT code, revPBE+D3 single point (12 atoms, 192 k-points, spin-polarised, light settings): 19 s on 4 vCPUs (AMD EPYC)"}, {"method": "rVV10", "program": "VASP 6.6.1", "values": {"formation energy": -0.341}, "magnetic_order": "none"}, {"method": "vdW-DF-cx", "program": "VASP 6.6.1", "values": {"formation energy": -0.365}, "magnetic_order": "none"}, {"method": "vdW-DF2", "program": "VASP 6.6.1", "values": {"formation energy": -0.356}, "magnetic_order": "none"}, {"method": "vdW-DF3-opt2", "program": "VASP 6.6.1", "values": {"formation energy": -0.365}, "magnetic_order": "none"}, {"method": "BEEF-vdW, with its ensemble's spread", "program": "VASP 6.6.1", "relaxed_again_from": "r²SCAN", "uncertainty_of_the_calculation": {"formation energy": 0.04}, "values": {"formation energy": -0.351}}], "meta-GGAs": [{"method": "LAK", "program": "VASP 6.6.1", "notes": ["Its formation energy is from hcp Sc (space group P6_3/mmc, ferromagnetic in LAK, unlike the real metal) and fcc Al (space group Fm-3m)."], "values": {"formation energy": -0.368}, "magnetic_order": "ferromagnetic, undecided"}, {"method": "MS2", "program": "VASP 6.6.1", "notes": ["Its formation energy is from hcp Sc (space group P6_3/mmc, ferromagnetic in MS2, unlike the real metal) and fcc Al (space group Fm-3m).", "In our tests on magnetic metals, MS2's runs in VASP on one structure settled in states up to 0.17 eV per atom apart."], "values": {"formation energy": -0.357}, "magnetic_order": "ferromagnetic, undecided"}, {"method": "revTPSS", "program": "VASP 6.6.1", "notes": ["In our tests this functional took one or more elements, which it isn't run on, to energies that seem too low by over 0.1 eV per atom. A compound could do the same."], "values": {"formation energy": -0.356}, "magnetic_order": "none"}, {"method": "r²SCAN", "program": "our DFT code", "notes": ["Its formation energy is from hcp Sc (space group P6_3/mmc, ferromagnetic in r²SCAN, unlike the real metal; the moments lower it by about 40 meV per atom) and fcc Al (space group Fm-3m)."], "values": {"formation energy": -0.376, "cohesive energy": 4.26}, "magnetic_order": "ferromagnetic", "vCPU_hours": 0.34, "longest_run": "Our DFT code, r²SCAN single point (6 atoms, 294 k-points, spin-polarised, light settings): 45 s on 4 vCPUs (Intel Xeon)"}, {"method": "r²SCAN", "program": "VASP 6.6.1", "notes": ["Its formation energy is from hcp Sc (space group P6_3/mmc, ferromagnetic in r²SCAN, unlike the real metal; the moments lower it by about 40 meV per atom) and fcc Al (space group Fm-3m)."], "values": {"formation energy": -0.373, "cohesive energy": 4.25}, "magnetic_order": "ferromagnetic"}, {"method": "r²SCAN", "program": "ABINIT 10.8.3", "notes": ["Its formation energy is from hcp Sc (space group P6_3/mmc, ferromagnetic in r²SCAN, unlike the real metal; the moments lower it by about 40 meV per atom) and fcc Al (space group Fm-3m)."], "values": {"formation energy": -0.383}, "magnetic_order": "ferromagnetic"}, {"method": "r²SCAN+D3", "program": "our DFT code", "notes": ["Its formation energy is from hcp Sc (space group P6_3/mmc, ferromagnetic in r²SCAN+D3, unlike the real metal; the moments lower it by about 40 meV per atom) and fcc Al (space group Fm-3m)."], "values": {"formation energy": -0.381}, "magnetic_order": "ferromagnetic", "vCPU_hours": 0.54, "longest_run": "Our DFT code, r²SCAN+D3 single point (12 atoms, 192 k-points, spin-polarised, light settings): 47 s on 16 vCPUs (Intel Xeon)"}, {"method": "r²SCAN+D4", "program": "our DFT code", "notes": ["Its formation energy is from hcp Sc (space group P6_3/mmc, ferromagnetic in r²SCAN+D4, unlike the real metal; the moments lower it by about 40 meV per atom) and fcc Al (space group Fm-3m)."], "values": {"formation energy": -0.376}, "magnetic_order": "ferromagnetic", "vCPU_hours": 0.47, "longest_run": "Our DFT code, r²SCAN+D4 single point (12 atoms, 192 k-points, spin-polarised, light settings): 42 s on 16 vCPUs (Intel Xeon)"}, {"method": "r²SCAN+rVV10", "program": "our DFT code", "notes": ["Its formation energy is from hcp Sc (space group P6_3/mmc, ferromagnetic in r²SCAN+rVV10, unlike the real metal; the moments lower it by about 40 meV per atom) and fcc Al (space group Fm-3m)."], "values": {"formation energy": -0.379, "cohesive energy": 4.44}, "magnetic_order": "ferromagnetic", "vCPU_hours": 0.57, "longest_run": "Our DFT code, r²SCAN+rVV10 single point (12 atoms, 192 k-points, spin-polarised, light settings): 35 s on 16 vCPUs (Intel Xeon)"}, {"method": "SCAN", "program": "VASP 6.6.1", "notes": ["Its formation energy is from hcp Sc (space group P6_3/mmc, ferromagnetic in SCAN, unlike the real metal) and fcc Al (space group Fm-3m)."], "values": {"formation energy": -0.366}, "magnetic_order": "ferromagnetic"}], "hybrid functionals": [{"method": "HSE06", "program": "our DFT code", "notes": ["Its formation energy is from hcp Sc (space group P6_3/mmc, ferromagnetic in the lowest state that our search found in HSE06, unlike the real metal; the moments lower it by about 60 meV per atom) and fcc Al (space group Fm-3m)."], "values": {"formation energy": -0.375}, "magnetic_order": "ferromagnetic", "vCPU_hours": 2.2, "longest_run": "Our DFT code, HSE06 relaxation (6 atoms, 100 k-points, spin-polarised, 4 steps): 5.5 min on 16 vCPUs (Intel Xeon)"}, {"method": "HSE06", "program": "VASP 6.6.1", "notes": ["Its formation energy is from hcp Sc (space group P6_3/mmc, ferromagnetic in the lowest state that our search found in HSE06, unlike the real metal; the moments lower it by about 60 meV per atom) and fcc Al (space group Fm-3m)."], "values": {"formation energy": -0.376}, "magnetic_order": "antiferromagnetic"}, {"method": "HSE06+D3", "program": "our DFT code", "notes": ["Its formation energy is from hcp Sc (space group P6_3/mmc, ferromagnetic in the lowest state that our search found in HSE06+D3, unlike the real metal; the moments lower it by about 60 meV per atom) and fcc Al (space group Fm-3m)."], "values": {"formation energy": -0.393}, "magnetic_order": "ferromagnetic", "vCPU_hours": 1.4, "longest_run": "Our DFT code, HSE06+D3 relaxation (6 atoms, 100 k-points, spin-polarised, 5 steps): 78 s on 16 vCPUs (AMD EPYC)"}, {"method": "HSEsol", "program": "our DFT code", "notes": ["Its formation energy is from hcp Sc (space group P6_3/mmc, ferromagnetic in the lowest state that our search found in HSEsol, unlike the real metal) and fcc Al (space group Fm-3m)."], "values": {"formation energy": -0.386}, "magnetic_order": "ferromagnetic", "vCPU_hours": 1.4, "longest_run": "Our DFT code, HSEsol relaxation (6 atoms, 100 k-points, spin-polarised, 4 steps): 2.0 min on 16 vCPUs (AMD EPYC)"}, {"method": "PBE0", "program": "our DFT code", "notes": ["Its formation energy is from hcp Sc (space group P6_3/mmc, ferromagnetic in the lowest state that our search found in PBE0, unlike the real metal) and fcc Al (space group Fm-3m)."], "values": {"formation energy": -0.374}, "magnetic_order": "ferromagnetic", "vCPU_hours": 1.5, "longest_run": "Our DFT code, PBE0 relaxation (6 atoms, 100 k-points, spin-polarised, 4 steps): 84 s on 16 vCPUs (AMD EPYC)"}, {"method": "r²SCAN0", "program": "our DFT code", "notes": ["Its formation energy is from hcp Sc (space group P6_3/mmc, ferromagnetic in the lowest state that our search found in r²SCAN0, unlike the real metal) and fcc Al (space group Fm-3m)."], "values": {"formation energy": -0.377}, "magnetic_order": "ferromagnetic", "vCPU_hours": 1.3, "longest_run": "Our DFT code, r²SCAN0 relaxation (6 atoms, 100 k-points, spin-polarised, 4 steps): 2.3 min on 16 vCPUs (AMD EPYC)"}, {"method": "r²SCANh", "program": "our DFT code", "notes": ["Its formation energy is from hcp Sc (space group P6_3/mmc, ferromagnetic in the lowest state that our search found in r²SCANh, unlike the real metal; the moments lower it by about 75 meV per atom) and fcc Al (space group Fm-3m)."], "values": {"formation energy": -0.378}, "magnetic_order": "ferromagnetic", "vCPU_hours": 0.92, "longest_run": "Our DFT code, r²SCANh relaxation (6 atoms, 100 k-points, spin-polarised, 4 steps): 66 s on 16 vCPUs (AMD EPYC)"}]}, "without_a_value": [{"methods": ["B3LYP in our DFT code"], "why": "It gave no result. The electrons lost their state as the crystal relaxed in B3LYP."}, {"methods": ["r²SCAN-L in VASP"], "why": "Our set-up doesn't run it."}, {"methods": ["OFR2 in VASP"], "why": "Our set-up doesn't run it."}, {"methods": ["AFQMC on cohesion, on r²SCAN in our DFT code"], "why": "Our set-up doesn't run it: As it's set up here, AFQMC walks closed shells at one k-point, so it takes only an insulator without moments, and this crystal isn't one."}, {"methods": ["diffusion Monte Carlo on cohesion, on r²SCAN in our DFT code"], "why": "Our set-up doesn't run it: As it's set up here, diffusion Monte Carlo takes only an insulator without moments, and this crystal isn't one."}, {"methods": ["the RPA on formation and cohesion, on r²SCAN in our DFT code"], "why": "It gave no result. Started afresh, as the RPA's runs are, r²SCAN didn't reach the state that it was relaxed in. It changed one Sc atom's moment from 0.3 to 0.0 μB and the cell's net moment from 1.6 to 0.0 μB."}]}